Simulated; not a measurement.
{"formula": "CaNi2(PO4)2", "space_group": "C2/c", "property": "magnetic ground state among collinear orders", "method": {"name": "r²SCAN+U (U = 2.4 eV on Ni)", "program": "dft", "known_error": "On oxides and halides with a U in our tests, it told rightly whether a magnet has a net moment or is an antiferromagnet in 158 of 184, missed measured ordered moments by 0.3 μB on average, and gave an order to 10 of 11 that really have none. Its competing phases and elements may have used any of our builds. Put on one zero, their energies agreed within 0.13 meV per atom in nine of ten, but about one magnetic run in fifty ended in another state."}, "notes": ["The moments are spins alone, and a site's is that within a sphere whose radius is about 0.4 of its atom's shortest bond.", "A label such as Ni1 counts that element's sites, in the structure's order.", "In our tests on oxides of divalent Mn or Ni, the gap in r²SCAN with a U was mostly too narrow, by up to 1.8 eV."], "caution": "Some of these results are doubtful; see the notes after them.", "structure": {"cell": {"a": 16.704, "b": 4.939, "c": 16.78, "beta": 117.89}, "sites": [["Ca", "8f", 0.1561, 0.1635, 0.1439], ["Ni", "4c", 0.25, 0.25, 0], ["Ni", "4e", 0, 0.1386, 0.25], ["Ni", "8f", 0.0955, 0.205, 0.4603], ["P", "8f", 0.0144, 0.2927, 0.6117], ["P", "8f", 0.217, 0.223, 0.3688], ["O", "8f", 0.0219, 0.3975, 0.1293], ["O", "8f", 0.0537, 0.1248, 0.6982], ["O", "8f", 0.0861, 0.2177, 0.9515], ["O", "8f", 0.0726, 0.2212, 0.5654], ["O", "8f", 0.119, 0.2389, 0.3545], ["O", "8f", 0.2253, 0.3222, 0.2877], ["O", "8f", 0.2237, 0.0873, 0.5505], ["O", "8f", 0.2465, 0.4344, 0.1038]], "relaxed_in": "r²SCAN+U (U = 2.4 eV on Ni)", "starting_structure": "a calculated one from the Materials Project"}, "values": {"magnetic_order": "antiferromagnetic", "kind_of_order_is_decided_in_this_method": true, "net_moment_μB_per_formula_unit": 0.0, "site_moments_μB": {"Ni1": [1.71, -1.71], "Ni2": [1.71, -1.71], "Ni3": [1.69, -1.69], "O1": [0.03, -0.03], "O2": [0.03, -0.03], "O3": [0.05, -0.05], "O5": [0.05, -0.05], "O7": [0.06, -0.06]}, "list_of_orders": [{"order": "the ground state's order (spins opposed in none of the Ni2–Ni3 pairs at 3.14 Å, none of the Ni1–Ni3 pairs at 3.25 Å, all at 3.57 Å and half of the Ni3–Ni3 pairs at 4.47 Å)", "energy_meV_per_magnetic_atom": -4.9}, {"order": "spins opposed in none of the Ni2–Ni3 pairs at 3.14 Å, all of the Ni1–Ni3 pairs at 3.25 Å, none at 3.57 Å and half of the Ni3–Ni3 pairs at 4.47 Å", "energy_meV_per_magnetic_atom": -4.6}, {"order": "spins opposed in all of the Ni2–Ni3 pairs at 3.14 Å, none of the Ni1–Ni3 pairs at 3.25 Å, none at 3.57 Å and none of the Ni3–Ni3 pairs at 4.47 Å", "energy_meV_per_magnetic_atom": -2.2}, {"order": "parallel spins", "energy_meV_per_magnetic_atom": 0}]}, "ground_state": {"method": "r²SCAN+U", "program": "dft", "energy_above_hull_meV_per_atom": 12}, "notes_on_the_results": {"notes": ["By their coarse meshes of k-points, the list's energies can be several meV off.", "Spins are parallel out to 3.25 Å, and opposed in all of the Ni1–Ni3 pairs at 3.57 Å and in half of the Ni3–Ni3 pairs at 4.47 Å.", "This is the lowest state found from 42 collinear starts. The list's distances and energies, per Ni, are from rougher runs with fewer k-points, on the structure relaxed from parallel spins. With the full k-points, and relaxed only where that promised a gain, this state lies 4.9 meV per Ni below parallel spins. Relaxing this order promised next to no gain, so its structure is the one to which the parallel start relaxed. The list leaves out further states, from −2.2 up.", "The electrons with a U may settle in several states, and this is the lowest that a search found in this cell."]}}